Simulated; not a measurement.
{"formula": "Ba2P2TeO9", "space_group": "P-1", "property": "point defect", "of": {"defect": "Eu on Te's site"}, "method": {"name": "r²SCAN supercell at one k-point, searched from several starting structures in PBEsol, corrected for its size, and set against HSE06's band edges", "program": "VASP 6.6.1, with our DFT code for the band edges and the permittivity, and pydefect 0.10.1 for the correction", "known_error": "Levels of a 4f shell weren't checked against measurement, but in r²SCAN Eu's lay 1.1 and 2.9 eV nearer the valence band, in two crystals, than an empirical model of spectra puts them; formation energies were 0.5 eV off for Schottky and Frenkel pairs, nearly all in halides, and a like calculation of neutral oxygen vacancies was 0.8 eV off."}, "notes": ["Charges from +3 to −3 were calculated, in a supercell of 84 atoms whose images lie 10.3 Å apart. There, at one mean-value k-point, away from Γ, VASP relaxed 27 defect structures with PBEsol, and then, with r²SCAN, the best at each charge that the defect held. A relaxation stops, often at its first step in the second functional, once it is predicted to gain under 4 meV more in the first or 8 meV in the second, and that gain is counted. One that runs out of steps may have up to 50 meV left. The size correction (after Kumagai and Oba) uses a static permittivity of 8.0 to 15.3 by axis.", "The band edges are HSE06's, by our DFT code, 5.2 eV apart. Aligned by the mean electrostatic potential, HSE06's valence-band top lies 0.75 eV below r²SCAN's, and its conduction-band bottom 0.31 eV above r²SCAN's, whose gap is 4.10 eV with the supercell's settings. These values leave out spin–orbit coupling, which narrows the ground state's gap by 0.03 eV. Unless it is said below, a deep level stays put while those edges move, so its depth changes by that edge's shift.", "Where Eu has a partly filled d or f shell, its levels are less sure, since r²SCAN misplaces such a shell. Spin–orbit coupling is left out, though it is strong in the f shell of Eu.", "Each charge's spin was set by Hund's rule. Only the nearest neighbours are listed, so longer bonds may be left out.", "The remaining notes are on the crystal's structure and ground state.", "The gap in r²SCAN is typically 20 to 30% too narrow, by our tests."], "caution": "Some of these results are doubtful; see the notes after them.", "structure": {"cell": {"a": 6.955, "b": 7.407, "c": 8.934, "alpha": 76.84, "beta": 80.1, "gamma": 75.66}, "sites": [["Ba", "2i", 0.1027, 0.3834, 0.2434], ["Ba", "2i", 0.3673, 0.8052, 0.4173], ["P", "2i", 0.1381, 0.1213, 0.6463], ["P", "2i", 0.3775, 0.5193, 0.8172], ["Te", "2i", 0.3525, 0.8883, 0.9555], ["O", "2i", 0.0366, 0.7083, 0.3494], ["O", "2i", 0.0687, 0.9352, 0.6745], ["O", "2i", 0.199, 0.5261, 0.94], ["O", "2i", 0.2767, 0.1104, 0.7763], ["O", "2i", 0.2799, 0.149, 0.4942], ["O", "2i", 0.3302, 0.5211, 0.6568], ["O", "2i", 0.3792, 0.0726, 0.0998], ["O", "2i", 0.4476, 0.6544, 0.1439], ["O", "2i", 0.4688, 0.6999, 0.8051]], "relaxed_in": "r²SCAN", "starting_structure": "a calculated one from the Materials Project"}, "values": {"stable_charges": null, "transition_levels": null, "formation_energy_with_fermi_level_at_valence_band_top_eV": null, "formation_energy_with_fermi_level_in_mid_gap_eV": null}, "ground_state": {"method": "r²SCAN", "program": "our DFT code", "energy_above_hull_meV_per_atom": 0, "magnetic_order": "none"}, "notes_on_the_results": {"notes": ["The defect's levels aren't settled, since the perfect crystal itself may gain by the distortion that the defect sets off.", "What follows is what came out all the same, and none of it is settled. As the Fermi level rises through the gap, the defect's charge goes from +2 to +1, then −1, then −2, then −3. (+2/+1) lies 0.61 eV above the valence-band top and 4.55 eV below the conduction-band bottom. (+1/−1) lies 1.41 eV above the valence-band top and 3.75 eV below the conduction-band bottom. It takes more than one electron at once, but there the charge 0 lies 0.01 eV higher, so near that a negative U isn't shown. (−1/−2) lies 3.54 eV above the valence-band top and 1.62 eV below the conduction-band bottom. (−2/−3) lies 4.50 eV above the valence-band top and 0.66 eV below the conduction-band bottom.", "At a charge of −1, with six unpaired electrons and 97% of the atoms' spin on one Eu, it has 6 O at 2.23 to 2.63 Å, where Te had 5 O at 1.92 to 2.18 Å. At a charge of −2, with seven unpaired electrons and 98% of the atoms' spin on one Eu, it has 6 O at 2.37 to 2.69 Å, where Te had 5 O at 1.92 to 2.18 Å, and lies 0.4 Å off the site. At a charge of +1, with six unpaired electrons and 97% of the atoms' spin on one Eu, it has 7 O at 2.28 to 2.76 Å, where Te had 5 O at 1.92 to 2.18 Å (of which 1 O is now 2.82 Å away), and lies 0.7 Å off the site, and one O atom has moved 1.0 Å towards the defect's site. At a charge of −3, with eight unpaired electrons and 89% of the atoms' spin on one Eu, it has 6 O at 2.37 to 2.68 Å, where Te had 5 O at 1.92 to 2.18 Å, and lies 0.5 Å off the site. At a charge of +2, with five unpaired electrons and 85% of the atoms' spin on one Eu, it has 7 O at 2.25 to 2.55 Å, where Te had 5 O at 1.92 to 2.18 Å, and lies 0.5 Å off the site, and 2 O atoms have moved 1.9 to 2.0 Å towards the defect's site.", "Formation energy, not settled: 0.69 eV with the Fermi level in mid-gap (−0.15 eV at the valence-band top and −4.17 eV at the conduction-band bottom), under the conditions of growth that favour the defect most, with chemical potentials, counted from the elements at 0 K, of −7.17 eV for Eu and −0.99 eV for Te, in equilibrium with O₂ gas at 1000 K and 1 bar, solid Ba₃(PO₄)₂ from the Materials Project, solid BaTe₂O₆ from the Materials Project and solid EuPO₄ from the Materials Project. Where the energy is below zero, the defect would form until it had moved the Fermi level.", "At a charge of −2 the defect can capture a hole from the valence-band top, which frees 3.54 eV. Its luminescence isn't settled, since its levels aren't, so these numbers are only for information. The atoms then move, by 4.1 amu^½ Å in mass-weighted distance, and give 0.89 eV to phonons, so the emission peaks at 2.65 eV. Of that relaxation, 0.38 eV is the correction for the cell's size, mostly for the ions' polarisation beyond it. The motion and its forces are only those within the cell. By the forces that set off that motion, the phonons' mean energy is 55 meV, and so the Huang–Rhys factor is 16. That makes the band 0.52 eV wide at half its height in the cold, and 0.59 eV at 300 K. The two states' parabolas cross 2.0 eV up, which is the classical barrier to capture without light. Any error in HSE06's gap passes into these energies."]}, "run_times": {"this_property": ["Our DFT code, r²SCAN single point (28 atoms, 24 k-points): 24 s on 4 vCPUs (AMD EPYC).", "Our DFT code, HSE06 single point with band energies (28 atoms, 18 k-points, bands at 3 k-points): 4.6 min on 16 vCPUs (AMD EPYC).", "Our DFT code, r²SCAN single point with band energies (28 atoms, 48 k-points, bands at 4 k-points): 13 s on 16 vCPUs (AMD EPYC).", "Our DFT code, r²SCAN DFPT Γ-point phonons, permittivity and Born charges with their ground state (28 atoms, 24 k-points, further k-points of its own for the field's response): 83 s on 16 vCPUs (AMD EPYC).", "pydefect, finite-size charge corrections, 30 runs: 2 to 4 s each on 4 vCPUs, summing to 74 s.", "Its runs, timed or not, include those on the perfect crystal, and any on an element, but not those behind its hull of competing phases."]}}